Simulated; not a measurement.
{"formula": "Sb2S3", "space_group": "Pnma", "property": "infrared spectrum", "method": {"name": "r²SCAN+rVV10, from the harmonic vibrations at Γ and the Born charges, with the response to a field in r²SCAN", "program": "our DFT code", "known_error": "In our tests of r²SCAN on 200 measured infrared and Raman lines of 41 crystals, half of the frequencies were within 1.6% and nine in ten within 7%, soft ones worst, but no intensity was compared with a measurement."}, "notes": ["By symmetry, the optical modes are 10Ag + 5B1g + 10B2g + 5B3g, seen in Raman spectra alone; 9B1u + 4B2u + 9B3u, seen in infrared spectra alone; and 5Au, seen in neither.", "The lines are at their harmonic, transverse frequencies. Stability away from Γ wasn't calculated. Only some are described one by one, mostly the strongest. Intensities are areas, averaged over directions and for a mole of the formula as it's written. A relative one has the largest as 100, and is null where symmetry forbids the line. Brackets give the direction of the field that is absorbed. Only the main shares of the kinetic energy are given. A line with no motion named may still stretch bonds.", "The values leave out spin–orbit coupling.", "The remaining notes are on the crystal's structure and ground state.", "The gap in r²SCAN+rVV10 is typically 20 to 30% too narrow, by our tests."], "caution": "The crystal's structure or ground state is in some doubt; see the notes after the results.", "structure": {"cell": {"a": 11.479, "b": 3.842, "c": 11.214}, "sites": [["Sb", "4c", 0.0289, 0.25, 0.1732], ["Sb", "4c", 0.3526, 0.25, 0.965], ["S", "4c", 0.0496, 0.25, 0.6223], ["S", "4c", 0.2046, 0.25, 0.3091], ["S", "4c", 0.376, 0.25, 0.5608]], "relaxed_in": "r²SCAN+rVV10", "starting_structure": "a calculated one from the Materials Project"}, "values": {"infrared_active_lines": 22, "strongest_line_cm-1": 111, "its_intensity_km_per_mol": 1521, "total_intensity_km_per_mol": 3950, "highest_polar_longitudinal_frequency_cm-1": 345, "lines": [{"frequency_cm-1": 24, "symmetry": "Au", "relative_intensity": null, "raman_active": false, "kinetic_energy": "Sb 84%, S 16%"}, {"frequency_cm-1": 48, "symmetry": "B2u (∥ b)", "relative_intensity": 19, "raman_active": false, "kinetic_energy": "Sb 90%"}, {"frequency_cm-1": 84, "symmetry": "B1u (∥ c)", "relative_intensity": 38, "raman_active": false, "kinetic_energy": "Sb 62%, S 38%"}, {"frequency_cm-1": 111, "symmetry": "B2u (∥ b)", "relative_intensity": 100, "raman_active": false, "kinetic_energy": "S 72%, Sb 28%", "motion": "stretches Sb–S"}, {"frequency_cm-1": 125, "symmetry": "B1u (∥ c)", "relative_intensity": 12, "raman_active": false, "kinetic_energy": "S 57%, Sb 43%"}, {"frequency_cm-1": 208, "symmetry": "B1u (∥ c)", "relative_intensity": 23, "raman_active": false, "kinetic_energy": "S 85%", "motion": "stretches Sb–S"}, {"frequency_cm-1": 228, "symmetry": "B2u (∥ b)", "relative_intensity": 16, "raman_active": false, "kinetic_energy": "S 90%", "motion": "stretches Sb–S"}, {"frequency_cm-1": 267, "symmetry": "B1u (∥ c)", "relative_intensity": 13, "raman_active": false, "kinetic_energy": "S 87%", "motion": "stretches Sb–S"}, {"frequency_cm-1": 331, "symmetry": "B3u (∥ a)", "relative_intensity": 9, "raman_active": false, "kinetic_energy": "S 79%, Sb 21%", "motion": "stretches Sb–S"}, {"frequency_cm-1": 344, "symmetry": "B1u (∥ c)", "relative_intensity": 0, "raman_active": false, "kinetic_energy": "S 80%, Sb 20%", "motion": "stretches Sb–S"}], "all_absorbing_lines_cm-1": [32, 44, 48, 64, 68, 76, 84, 111, 125, 130, 208, 208, 210, 228, 247, 250, 267, 272, 306, 315, 331, 344], "their_relative_intensities": [0, 6, 19, 0, 0, 1, 38, 100, 12, 0, 5, 23, 0, 16, 6, 9, 13, 1, 0, 0, 9, 1]}, "ground_state": {"method": "r²SCAN+rVV10", "program": "our DFT code", "energy_above_hull_meV_per_atom": 0, "magnetic_order": "none"}, "notes_on_the_results": {"notes": ["The Born charges, as means over directions and each element's atoms, are 4.45 for Sb and −2.97 for S.", "The remaining notes are on the crystal's structure and ground state.", "The crystal's relaxation began in space group Pmn2_1 with 20 atoms in the primitive cell, and ended within 0.03 Å of the higher symmetry of space group Pnma.", "Only estimates put some other structures of this formula higher, so one may still be lower. They rest partly on a stored DFT result in ABINIT's r²SCAN, shifted by a fit to the scale of our DFT code's r²SCAN+rVV10, and partly on a structure that a learned potential relaxed, and DFT didn't."]}, "run_times": {"this_property": ["Our DFT code, r²SCAN+rVV10 finite-difference Γ-point phonons with their ground state (20 atoms, 32 k-points): 9.4 min on 16 vCPUs (AMD EPYC).", "Our DFT code, r²SCAN DFPT permittivity and Born charges with their ground state (20 atoms, 32 k-points, 160-point k-mesh for the field's response in a reduced basis): 11 min on 16 vCPUs (AMD EPYC).", "Together these used 5.4 vCPU-hours."]}}